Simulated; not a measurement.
{"formula": "C12H13N3O4", "space_group": "Cc", "property": "spin–orbit splittings at the band edges", "method": {"name": "r²SCAN with spin–orbit coupling", "program": "dft", "known_error": "In our tests on 11 semiconductors with no atom heavier than tellurium, r²SCAN's split-off energies were typically 5% under the measured ones (in Carrier and Wei, arXiv:cond-mat/0403409), while its gaps are usually too narrow, and its spin splittings have had only one test against measurement (Sakano et al., arXiv:1205.3005)."}, "notes": ["The bands, and so the gap, were made self-consistent with spin–orbit coupling, with no atom moved.", "Coordinates of k are in the reciprocal axes of the conventional cell.", "The remaining notes are on the crystal's structure and ground state.", "In a crystal of molecules, the gap in r²SCAN+rVV10 was typically 35 to 45% narrower than by G₀W₀ in our tests."], "structure": {"cell": {"a": 13.028, "b": 12.951, "c": 9.257, "beta": 130.78}, "sites": [["C", "4a", 0, 0.0226, 0], ["C", "4a", -0.0001, 0.3105, 0.0385], ["C", "4a", 0.1182, 0.386, 0.7632], ["C", "4a", 0.1519, 0.4815, 0.8531], ["C", "4a", 0.2091, 0.3336, 0.7586], ["C", "4a", 0.276, 0.4736, 0.432], ["C", "4a", 0.3027, 0.2072, 0.1503], ["C", "4a", 0.3355, 0.377, 0.845], ["C", "4a", 0.3675, 0.4759, 0.9264], ["C", "4a", 0.3599, 0.2961, 0.2538], ["C", "4a", 0.4394, 0.1044, 0.4258], ["C", "4a", 0.4616, 0.2895, 0.4553], ["H", "4a", 0.0062, 0.018, 0.8875], ["H", "4a", 0.0204, 0.3511, 0.6952], ["H", "4a", 0.0777, 0.319, 0.1913], ["H", "4a", 0.0852, 0.023, 0.6187], ["H", "4a", 0.0914, 0.1399, 0.2104], ["H", "4a", 0.082, 0.4777, 0.3589], ["H", "4a", 0.1822, 0.2595, 0.6877], ["H", "4a", 0.2245, 0.2076, -0.0034], ["H", "4a", 0.3019, 0.3982, 0.4987], ["H", "4a", 0.3004, 0.0488, 0.1489], ["H", "4a", 0.3244, 0.3695, 0.1801], ["H", "4a", 0.4011, 0.2581, 0.8022], ["H", "4a", 0.4657, 0.0265, 0.4811], ["O", "4a", 0.2266, 0.2094, 0.4623], ["O", "4a", 0.2271, 0.0422, 0.4675], ["O", "4a", 0.3553, 0.1282, 0.7337], ["O", "4a", 0.4316, 0.3285, 0.8544], ["N", "4a", 0.0223, 0.1276, 0.0672], ["N", "4a", 0.2691, 0.1275, 0.5541], ["N", "4a", 0.3418, 0.1137, 0.2346]], "relaxed_in": "r²SCAN+rVV10", "starting_structure": "a measured one from the Crystallography Open Database"}, "values": {"r²SCAN_gap_without_the_coupling_eV": 3.16, "r²SCAN_gap_with_the_coupling_eV": 3.16, "valence_top_at": "near k = (0.33, 0.17, 0)", "conduction_bottom_at": "near k = (0.17, 0, −0.5)", "valence_spin_splitting_meV": 0, "conduction_spin_splitting_meV": 0}, "ground_state": {"method": "r²SCAN+rVV10", "program": "dft", "energy_above_hull_meV_per_atom": 303, "magnetic_order": "none"}, "notes_on_the_results": {"notes": ["Without the coupling, neither edge is a threefold level that lies clear of the other bands, so no split-off energy is given.", "Spins at the valence edge: the band's two branches lie within 1 meV of each other. The edge lies 0.193 Å⁻¹ from the zone-boundary point k = (0.5, 0.5, 0), where time reversal makes them meet, and 3.3 meV higher than the band there. That is more than the splitting, so the edge has been moved by something else, and no linear coefficient describes it.", "Spins at the conduction edge: the band's two branches lie within 1 meV of each other. The edge lies 0.106 Å⁻¹ from the zone-boundary point k = (0, 0, 0.5), where time reversal makes them meet, and 5.3 meV lower than the band there. That is more than the splitting, so the edge has been moved by something else, and no linear coefficient describes it.", "The remaining notes are on the crystal's structure and ground state.", "Its volume ends 7% smaller and its cell's c ends 8% shorter than in the measured structure from which it began. The calculation leaves out thermal and zero-point expansion."]}, "run_times": {"this_property": ["r²SCAN single point, 2 runs (64 atoms): 6 s (16 k-points) and 31 s (4×4×4 k-mesh) on 16 vCPUs.", "r²SCAN single point with band energies, 3 runs (64 atoms, 16 k-points): from 41 s (bands at 58 k-points) to 59 s (bands at 67 k-points) on 16 vCPUs (Intel Xeon), summing to 2.4 min.", "r²SCAN+SOC single point with band energies (64 atoms, 16 k-points, with a search for the band edges over many further k-points): 65 s on 16 vCPUs (AMD EPYC).", "Together these used 66 vCPU-minutes."]}}